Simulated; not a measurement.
{"formula": "Ba3Lu2O6", "space_group": "I4/mmm", "property": "vacancy", "of": {"defect": "Ba vacancy", "site": ["Ba", "4e", 0, 0, 0.1825], "charge": 0}, "method": {"name": "r²SCAN supercell, relaxed in a fixed cell", "program": "dft", "known_error": "In 25 pure metals the vacancy's energy was 0.3 eV from the measured one on average and up to 1.1 eV off, and five vacancies other than O's in compounds with a gap were 0.2 to 1.1 eV too low; no alloy or metallic compound was checked, and of magnetic compounds only two oxides, whose O vacancies were 0.3 and 0.9 eV too high."}, "notes": ["It is in a supercell of 99 atoms that repeats every 12.9 Å.", "In the compound the chemical potential of Ba is at most its element's, and wherever it is lower, the vacancy costs less by as much.", "Only the neutral defect was calculated, though in a crystal with a gap a charged one may cost less.", "An element's sites are numbered in the order in which the structure lists them.", "The remaining notes are on the crystal's structure and ground state.", "The gap in r²SCAN is typically 20 to 30% too narrow, by our tests."], "caution": "Some of these results are doubtful; see the notes after them.", "structure": {"cell": {"a": 4.296, "c": 21.443}, "sites": [["Ba", "2a", 0, 0, 0], ["Ba", "4e", 0, 0, 0.1825], ["Lu", "4e", 0, 0, 0.3982], ["O", "4e", 0, 0, 0.3021], ["O", "8g", 0, 0.5, 0.0838]], "relaxed_in": "r²SCAN", "starting_structure": "a calculated one, made by putting other elements into a structure from the Materials Project or the Crystallography Open Database and relaxing it with the learned potential PET-OMat"}, "values": {"formation_energy_with_its_atom_put_in_its_element_eV": 7.44, "the_same_with_no_atom_moved_eV": 9.26, "element_as": "bcc Ba (space group Im-3m)", "change_of_net_moment_muB": null}, "ground_state": {"method": "r²SCAN", "program": "dft", "energy_above_hull_meV_per_atom": 16, "magnetic_order": "none"}, "notes_on_the_results": {"notes": ["Of the sites that DFT relaxed, the cheapest is Ba2.", "Relaxing moves the nearest atoms: 9 O by 0.09 to 0.33 Å outwards.", "It has no moment. A state with 2.0 μB lies 0.04 eV lower in this cell. It was set aside, since it lies higher once each has its estimated correction for band filling. That estimate is rough for such a vacancy, so its moment is unsure. The crystal's gap in r²SCAN is 2.75 eV, and the vacancy leaves 2.0 holes in the valence band or near it. Electrons or holes crowd the band of so small a cell, and an estimate of that, 0.19 eV, has been taken off the energy. Even so, the vacancy's energy can lie 0.5 eV from a lone one's.", "Many real oxides, nitrides and halides trap a hole on one or two anions beside a cation's vacancy, and a functional without exact exchange tends to spread it. So such a vacancy's empty levels may lie much deeper in the gap, and nothing here shows that it is a shallow acceptor.", "A learned potential (PET-OMat) gave DFT its first guesses, and found no other low minimum by pushing the atoms around this vacancy. From the undistorted crystal, DFT reached the same energy. Five further starting structures for DFT had a new bond between two of the vacancy's anions. Those gave no clearly lower form. Also relaxed: Ba1 from its first guess, 0.92 eV higher (its largest move is O's 0.32 Å); Ba2 from a starting structure with bonded anions, 1.33 eV higher (its largest move is O's 1.23 Å and its shortest new contact is O–O at 1.50 Å); Ba2 from a starting structure with bonded anions, 1.36 eV higher (its largest move is O's 0.80 Å and its shortest new contact is O–O at 1.54 Å); Ba1 from a starting structure with bonded anions, 1.87 eV higher; Ba2 from a starting structure with bonded anions, 2.08 eV higher."]}, "run_times": {"this_property": ["The learned potential PET-OMat, relaxations of a supercell with a vacancy (98 atoms, 2 defect positions): 50 s on 16 vCPUs (AMD EPYC).", "r²SCAN relaxation in a fixed cell, 14 runs (4 k-points): from 32 s (98 atoms, 6 steps) to 80 s (98 atoms, 9 steps) on 16 vCPUs (AMD EPYC), summing to 12 min.", "r²SCAN single point, 24 runs (98 atoms): from 33 s to 1.8 min (both of those: 4 k-points, spin-polarised) on 16 vCPUs (AMD EPYC), summing to 22 min.", "r²SCAN single point, 3 runs: from 8 s (11 atoms, 36 k-points) to 82 s (98 atoms, 4 k-points) on 4 vCPUs (AMD EPYC), summing to 1.7 min.", "r²SCAN single point, 2 runs (98 atoms, 4 k-points, spin-polarised): 4.1 to 7.9 min each on 4 vCPUs (Intel Xeon).", "Together these used 10 vCPU-hours.", "Its runs, timed or not, include those on the perfect crystal, but not any shared ones behind its element's energy."]}}